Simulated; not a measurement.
{"reaction": "[La(H₂O)₉]³⁺ + Br⁻ ⇌ [LaBr(H₂O)₇]²⁺ + 2 H₂O", "what": "Binding of Br⁻, to give La(III) with 1 × bromide, at a net charge of +2", "ligand": {"name": "bromide", "as_a_neutral_molecule": "HBr", "SMILES_without_its_movable_protons,_and_with_its_donors_numbered": "[Br-:1]"}, "about": "An equilibrium in water at 25 °C and infinite dilution, of the sort that decides what wet etches, cleans and polishes dissolve and keep in solution. A complex here has one central atom, and is given in its lowest form found, with whatever number of bound waters that has. Ions and ligands are crossed to fill series, so many of these species would really precipitate, polymerise or react further, or form too slowly to be seen, and none of that is considered.", "series": ["Binding of Br⁻, to give M(III) with 1 × bromide, at a net charge of +2", "Binding of L, with a charge of −1, to give La(III) with 1 × L, at a net charge of +2", "Binding of Br⁻, to give La(III) with n × bromide, at a net charge of +3 − n"], "method": {"solvent": "There are two models of the water, both inside a continuum. The fuller one gives each solute 12 explicit outer waters, beyond any that are bound to its centre. The other has no outer waters. The continuum has no hydrogen bonds, and hydrates small or highly charged ions too weakly, so without outer waters a reaction that neutralises charge is often too favourable by many powers of ten.", "structures": "The learned potential OrbMol-v2, with a cheap continuum and corrections from DFT, searched the number of bound waters, the donors, the protons' places, the shape and the conformation. The lowest forms were then relaxed in B3LYP-D4 by PySCF, in C-PCM water with SMD's radii, with def2-SVP on H to F, def2-TZVP on heavier atoms (less the main groups' f functions), and diffuse functions on N, chalcogens and halogens. They were ranked by their free energy in ωB97M-V, the main method, less 8 kJ/mol for each bound water, which is our estimate of its gain from outer waters. The lowest was given outer waters, as were any close second and any likely form with one or two more bound waters, which may last only among outer ones. The lowest of those was then taken, by that method and the potential's vibrations, or by DFT's own where those were in doubt. It's used in every method. The model with no outer waters uses the form from which that cluster was begun, which needn't be its own lowest. Except under its clusters, a species is described below as it is with no outer waters.", "outer_waters": "The learned potential searched about 250 arrangements of the outer waters on that form, and B3LYP-D4 relaxed the whole of the likeliest cluster in which the solute keeps its protons and ligands. Its vibrations are from one-sided differences of DFT's forces, less the potential's estimate of their anharmonic error. A solute X has the chemical potential of X(H₂O)₁₂, less that of (H₂O)₁₂ at a twelfth of the liquid's concentration. One minimum so stands for the liquid's many arrangements. Bound waters may come off as it relaxes, which leaves more than 12 outer ones, and those further ones are subtracted at water's own chemical potential. The solute's conformation isn't searched again among the waters, so it may keep an inner hydrogen bond that they would really open. A free ligand, or an ion with only water's ligands, usually has the mean of two or three independent searches. Any CCSD(T) value with outer waters is ωB97M-V's, plus what CCSD(T) changes in the reaction without them, in which each proton is for this counted as H₃O⁺ less H₂O. There is none if a species has another form among the waters.", "free_energies": "All methods share the terms for nuclear motion: a rigid rotor with B3LYP-D4's unscaled harmonic vibrations, from differences of its forces, with Grimme's free-rotor entropy for modes under about 100 cm⁻¹. Small imaginary wavenumbers, which waters' nearly free turns often give, count as real. The terms include the spin's multiplicity and the symmetry number, which for a complex and its clusters is that of its donors on the nearest ideal polyhedron, halved if it's chiral and its ligand isn't. A linear complex has the whole molecule's, if that is larger. Other forms, conformers and orbital degeneracy aren't counted. Solutes are at 1 mol/L, and water is the pure liquid.", "stand_ins": "So it searched again, with a closed-shell element standing in for the centre, for the forms and outer waters of [La(H₂O)₉]³⁺, and for the forms and outer waters of [LaBr(H₂O)₇]²⁺. DFT relaxed both results with the real element, and the second was taken if it was clearly lower or a new form.", "energies": "Final energies are single points by PySCF, in the def2-TZVPD basis with density fitting, in SMD's continuum of water at 25 °C, with SMD18's radii for Br and I and at least 2 Å for each metal. Elements past Kr have def2's scalar-relativistic core potentials, and there is no other relativity, no spin–orbit coupling and no counterpoise correction. The second continuum is C-PCM, with 1.2 times the van der Waals radii (1.32 Å for H, and at least 2.4 Å for metals) and no surface tensions. The values in a vacuum are on the same structures. There most ions with two or more negative charges don't bind their last electrons, which only the basis holds in.", "water": "With outer waters, a water molecule's chemical potential is the step from (H₂O)₁₂ to (H₂O)₁₃, by the means of about 16 searches of each. Without them, it's that of one molecule in the continuum, at 55.34 mol/L.", "properties": "Charges, spins and Wiberg's bond orders are of ωB97M-V's orbitals in SMD, in intrinsic atomic orbitals that are built on the free atoms' Hartree–Fock orbitals. The frontier levels are that calculation's too, where the lowest empty one is often a diffuse state, and the dipole is about the centre of mass.", "tests": "Of 464 species that were searched again with twice the starts, 13 came out over 14 kJ/mol lower with outer waters, which is 2.5 powers of ten in a constant, and 13 as much higher. The largest fall was 25 kJ/mol. Of 925 searches of outer waters on ions that had several, 1 ended over 25 kJ/mol above their middle one, or the lower of two. Such a stray is left out, but wouldn't be noticed in a complex with a ligand, which nearly always has only one. In 189 reactions with no outer waters, ωB97M-V/def2-QZVPPD was 2.9 kJ/mol from the main method on average (4.2% of their free energies' mean size). In 189 reactions with no outer waters, ωB97M-V by Psi4 was 0.9 kJ/mol from the main method on average (1.3% of their free energies' mean size).", "runs": "The runs below include those on rival forms, whose warnings needn't apply to the forms that are used."}, "doubts": ["Some of these results are doubtful; see the notes after them."], "results": [{"model": "with 12 outer waters", "equation": "[La(H₂O)₉]³⁺ + Br⁻ ⇌ [LaBr(H₂O)₇]²⁺ + 2 H₂O", "known_error": "Against 553 binding constants that were measured, or follow from measured constants, ωB97M-V's values with 12 outer waters were 2.5 powers of ten off on average (50% of their mean size), with a mean error of +1.8. The other methods' average misses were: PBE0-D3(BJ) 3.3, r²SCAN-D4 2.9, CCSD(T) 2.5 (on 131). Between like-charged cases that differ only in the ion or the ligand, the 2741 changes were off by 67% of their measured mean size, and 92% of the 1754 of a power of ten or more had the right sign. Within one oxidation state, the 2708 changes were off by 67% of their measured mean size, and 92% of the 1736 of a power of ten or more had the right sign. The check of ωB97M-V, whose marks were 2 powers of ten, 50% and 85%, was missed. For the 270 with a ligand that we class, like this one, as binding by one donor, the mean error was +0.3, with a standard deviation of 1.9. For the 51 with this case's charges, the mean error was +0.3, with a standard deviation of 2.1. For the 10 with this ion, the mean error was +0.7, with a standard deviation of 3.6. For the 9 with this ligand, the mean error was −0.7, with a standard deviation of 1.3.", "scatter": "Independent searches of one solute's outer waters scatter by about 6 kJ/mol, which here is a standard deviation of about 1.4 in the value.", "log₁₀ K of binding": {"ωB97M-V": -4.2, "PBE0-D3(BJ)": -2.2, "r²SCAN-D4": -4.0}, "agreement": "The 3 methods agree in sign, and span 2.0, or 48% of ωB97M-V's value. They share the structures and the model of the water, whose errors aren't in that spread."}, {"model": "with no outer waters", "equation": "[La(H₂O)₉]³⁺ + Br⁻ ⇌ [LaBr(H₂O)₇]²⁺ + 2 H₂O", "known_error": "Against 553 binding constants that were measured, or follow from measured constants, ωB97M-V's values with no outer waters were 9.3 powers of ten off on average (185% of their mean size), with a mean error of +9.3. The other methods' average misses were: PBE0-D3(BJ) 10.0, r²SCAN-D4 10.1, LC-ωPBE-D3(BJ) 10.4, CCSD(T) 9.1 (on 188). Between like-charged cases that differ only in the ion or the ligand, the 2741 changes were off by 121% of their measured mean size, and 93% of the 1754 of a power of ten or more had the right sign. Within one oxidation state, the 2708 changes were off by 120% of their measured mean size, and 93% of the 1736 of a power of ten or more had the right sign. The check of ωB97M-V, whose marks were 2 powers of ten, 50% and 85%, was missed. For the 270 with a ligand that we class, like this one, as binding by one donor, the mean error was +6.9, with a standard deviation of 5.1. For the 51 with this case's charges, the mean error was +10.5, with a standard deviation of 5.4. For the 10 with this ion, the mean error was +6.9, with a standard deviation of 5.5. For the 9 with this ligand, the mean error was +8.0, with a standard deviation of 1.6.", "log₁₀ K of binding": {"ωB97M-V": 0.7, "PBE0-D3(BJ)": 2.0, "r²SCAN-D4": 0.6, "LC-ωPBE-D3(BJ)": 2.1}, "agreement": "The 4 methods agree in sign, and span 1.5. They share the structures and the model of the water, whose errors aren't in that spread.", "in_another_continuum": {"ωB97M-V in C-PCM": -0.4}}], "free_energy's_parts_kJ_per_mol": {"ωB97M-V energy in a vacuum": -979.1, "ωB97M-V SMD solvation": 999.9, "B3LYP-D4 nuclear motion, with spin and symmetry": -25.0, "total with no outer waters": -4.2, "ωB97M-V change to the model with outer waters": 28.4, "total with 12 outer waters": 24.1}, "species": [{"species": "[La(H₂O)₉]³⁺", "spin": "singlet", "coordination_number": 9, "shape": "tricapped trigonal prismatic", "bonds_to_the_centre": [{"donor": "H₂O", "B3LYP-D4_lengths_Å": [2.641, 2.646, 2.65, 2.651, 2.655, 2.655, 2.656, 2.662, 2.664], "ωB97M-V_bond_orders": [0.26, 0.25, 0.25, 0.25, 0.25, 0.25, 0.24, 0.24, 0.24]}], "ωB97M-V_charges_e": {"La": 1.75, "H₂O, on average": 0.14}, "most_positive_proton": {"on": "O", "ωB97M-V_charge_e": 0.426, "B3LYP-D4_bond_length_Å": 0.97}, "ωB97M-V_levels_eV": {"highest filled": -12.187, "lowest empty": 0.184}, "ωB97M-V_dipole_D": 1.79, "ωB97M-V_SMD_solvation_energy_kJ_per_mol": -1807.2, "B3LYP-D4_zero_point_energy_kJ_per_mol": 554.2, "symmetry_number": 6, "searched": {"relaxations by the learned potential": 528, "constitutions ranked by DFT": 21, "forms that DFT began to relax": 13}, "other_forms": [{"form": "[La(H₂O)₈]³⁺", "spin": "singlet", "shape": "square antiprismatic", "donors": {"H₂O": 8}, "free_energy_above_it_with_no_outer_waters_kJ_per_mol": {"ωB97M-V": 7.3, "PBE0-D3(BJ)": 3.0, "r²SCAN-D4": 10.3, "LC-ωPBE-D3(BJ)": 1.9}}, {"form": "[La(H₂O)₁₀]³⁺", "spin": "singlet", "shape": "bicapped square antiprismatic", "donors": {"H₂O": 10}, "free_energy_above_it_with_no_outer_waters_kJ_per_mol": {"ωB97M-V": 26.3, "PBE0-D3(BJ)": 30.6, "r²SCAN-D4": 25.0, "LC-ωPBE-D3(BJ)": 33.5}}], "forms_compared_with_outer_waters": {"about": "Each is from its own search, and as DFT left it. Their free energies are by ωB97M-V and the learned potential's vibrations, and are unsure by about 10 kJ/mol. ", "forms": [{"form": "[La(H₂O)₉]³⁺", "spin": "singlet", "shape": "capped square antiprismatic", "donors": {"H₂O": 9}, "free_energy_kJ_per_mol": 0}, {"form": "[La(H₂O)₈]³⁺", "spin": "singlet", "shape": "dodecahedral", "donors": {"H₂O": 8}, "free_energy_kJ_per_mol": 6}]}, "its_clusters_with_outer_waters": [{"hydrogen_bonds_given_to_the_outer_waters": 17, "hydrogen_bonds_taken_from_them": 7, "ωB97M-V_charge_on_them_e": 0.63, "B3LYP-D4_bonds_to_the_centre_Å": {"H₂O": [2.608, 2.65, 2.668, 2.682, 2.689, 2.706, 2.726, 2.734, 2.77]}, "ωB97M-V_chemical_potential_less_that_with_no_outer_waters_kJ_per_mol": 7.0}, {"hydrogen_bonds_given_to_the_outer_waters": 17, "hydrogen_bonds_taken_from_them": 4, "ωB97M-V_charge_on_them_e": 0.75, "B3LYP-D4_bonds_to_the_centre_Å": {"H₂O": [2.608, 2.616, 2.645, 2.663, 2.668, 2.675, 2.704, 2.715, 2.719]}, "ωB97M-V_chemical_potential_less_that_with_no_outer_waters_kJ_per_mol": -7.0}]}, {"species": "Br⁻", "spin": "singlet", "ωB97M-V_most_negative_donor's_charge_e": -1.0, "ωB97M-V_levels_eV": {"highest filled": -8.432, "lowest empty": 1.622}, "ωB97M-V_dipole_D": 0.0, "ωB97M-V_SMD_solvation_energy_kJ_per_mol": -253.0, "B3LYP-D4_zero_point_energy_kJ_per_mol": 0.0, "symmetry_number": 1, "its_clusters_with_outer_waters": [{"hydrogen_bonds_given_to_the_outer_waters": 0, "hydrogen_bonds_taken_from_them": 4, "ωB97M-V_charge_on_them_e": -0.25, "ωB97M-V_chemical_potential_less_that_with_no_outer_waters_kJ_per_mol": -22.8}, {"hydrogen_bonds_given_to_the_outer_waters": 0, "hydrogen_bonds_taken_from_them": 5, "ωB97M-V_charge_on_them_e": -0.27, "ωB97M-V_chemical_potential_less_that_with_no_outer_waters_kJ_per_mol": -19.4}, {"hydrogen_bonds_given_to_the_outer_waters": 0, "hydrogen_bonds_taken_from_them": 4, "ωB97M-V_charge_on_them_e": -0.24, "ωB97M-V_chemical_potential_less_that_with_no_outer_waters_kJ_per_mol": -23.0}]}, {"species": "[LaBr(H₂O)₇]²⁺", "spin": "singlet", "coordination_number": 8, "shape": "square antiprismatic", "bonds_to_the_centre": [{"donor": "Br", "B3LYP-D4_lengths_Å": [3.122], "ωB97M-V_bond_orders": [0.51]}, {"donor": "H₂O", "B3LYP-D4_lengths_Å": [2.612, 2.613, 2.619, 2.629, 2.629, 2.633, 2.642], "ωB97M-V_bond_orders": [0.26, 0.27, 0.27, 0.26, 0.26, 0.26, 0.25]}], "ωB97M-V_charges_e": {"La": 1.67, "Br": -0.66, "H₂O, on average": 0.14}, "most_positive_proton": {"on": "O", "ωB97M-V_charge_e": 0.43, "B3LYP-D4_bond_length_Å": 0.97}, "ωB97M-V_levels_eV": {"highest filled": -9.469, "lowest empty": 0.216}, "ωB97M-V_dipole_D": 18.53, "ωB97M-V_SMD_solvation_energy_kJ_per_mol": -998.8, "B3LYP-D4_zero_point_energy_kJ_per_mol": 434.1, "symmetry_number": 1, "searched": {"relaxations by the learned potential": 264, "constitutions ranked by DFT": 12, "forms that DFT began to relax": 12}, "other_forms": [{"form": "[LaBr(H₂O)₉]²⁺", "spin": "singlet", "shape": "bicapped square antiprismatic", "donors": {"Br": 1, "H₂O": 9}, "free_energy_above_it_with_no_outer_waters_kJ_per_mol": {"ωB97M-V": 15.0, "PBE0-D3(BJ)": 22.1, "r²SCAN-D4": 12.0, "LC-ωPBE-D3(BJ)": 26.9}}, {"form": "[LaBr(H₂O)₆]²⁺", "spin": "singlet", "shape": "capped octahedral", "donors": {"Br": 1, "H₂O": 6}, "free_energy_above_it_with_no_outer_waters_kJ_per_mol": {"ωB97M-V": 5.0, "PBE0-D3(BJ)": 2.0, "r²SCAN-D4": 5.5, "LC-ωPBE-D3(BJ)": 1.6}}], "B3LYP-D4_harmonic_wavenumbers_cm⁻¹": "34 45 49 54 63 65 73 75 77 82 91 97 99 108 110 120 132 137 153 159 191 212 220 223 234 240 250 254 257 262 266 275 304 324 334 378 380 394 397 406 435 458 1563 1564 1564 1565 1569 1570 1584 3745 3747 3747 3749 3758 3759 3760 3825 3825 3825 3830 3837 3837 3839", "B3LYP-D4_atoms_Å": "La 0.000 0.000 0.000; Br 1.732 2.179 1.414; O -0.383 -0.260 2.571; O -2.580 -0.195 0.467; O -0.963 2.335 -0.743; O -1.107 -0.507 -2.310; O 2.256 -1.186 0.603; O 1.691 0.877 -1.812; O -0.442 -2.605 0.016; H -1.921 2.445 -0.626; H 0.165 -3.147 0.544; H -3.174 0.090 -0.245; H 0.293 0.087 3.175; H 2.258 1.609 -1.517; H 2.190 -1.985 1.151; H -1.536 0.225 -2.781; H -1.726 -1.253 -2.372; H -1.332 -2.876 0.292; H -0.606 -1.144 2.906; H 1.282 1.187 -2.636; H -2.923 0.222 1.273; H -0.560 3.102 -0.302; H 2.913 -0.625 1.047", "forms_compared_with_outer_waters": {"about": "Each is from its own search, and as DFT left it. Their free energies are by ωB97M-V and the learned potential's vibrations, and are unsure by about 10 kJ/mol. ", "forms": [{"form": "[LaBr(H₂O)₇]²⁺", "spin": "singlet", "shape": "dodecahedral", "donors": {"Br": 1, "H₂O": 7}, "free_energy_kJ_per_mol": 0}, {"form": "[LaBr(H₂O)₈]²⁺", "spin": "singlet", "shape": "capped square antiprismatic", "donors": {"Br": 1, "H₂O": 8}, "free_energy_kJ_per_mol": 15}]}, "its_clusters_with_outer_waters": [{"hydrogen_bonds_given_to_the_outer_waters": 11, "hydrogen_bonds_taken_from_them": 5, "ωB97M-V_charge_on_them_e": 0.5, "B3LYP-D4_bonds_to_the_centre_Å": {"Br": [3.31], "H₂O": [2.593, 2.608, 2.615, 2.623, 2.628, 2.641, 2.659]}, "ωB97M-V_chemical_potential_less_that_with_no_outer_waters_kJ_per_mol": -11.4}], "the_first_cluster's_B3LYP-D4_atoms_Å": "La 0.000 0.000 0.000; Br 1.067 2.252 2.179; O 0.324 -0.882 2.417; O -2.598 -0.217 0.285; O -1.177 2.243 -0.748; O -0.187 -0.578 -2.536; O 2.248 -1.290 -0.341; O 1.765 1.463 -1.283; O -0.585 -2.594 -0.002; H -1.909 2.492 -0.137; H 0.250 -3.105 0.096; H -3.046 -0.564 -0.529; H 0.805 -0.289 3.015; H 1.568 2.430 -1.238; H 2.270 -2.192 0.060; H -0.842 0.070 -2.896; H -0.612 -1.453 -2.675; H -1.151 -2.910 0.751; H 0.493 -1.808 2.716; H 1.793 1.238 -2.226; H -2.981 0.679 0.443; H -0.558 3.008 -0.799; H 3.058 -0.842 -0.054; O -3.627 -1.053 -2.082; H -4.543 -1.354 -2.173; H -3.055 -1.827 -2.306; O -1.942 -3.507 2.164; H -2.620 -4.208 2.017; H -2.409 -2.717 2.525; O -2.223 1.184 -3.114; H -1.948 1.662 -2.299; H -2.853 0.500 -2.803; O 0.583 -3.523 3.072; H 0.740 -3.834 3.976; H -0.375 -3.686 2.871; O -2.986 -1.052 2.858; H -2.954 -0.820 1.897; H -3.927 -1.047 3.091; O -1.676 -2.917 -2.443; H -1.624 -3.798 -2.841; H -1.306 -2.988 -1.526; O -3.225 2.353 1.019; H -4.066 2.830 1.079; H -2.901 2.207 1.947; O -2.094 1.629 3.373; H -1.153 1.727 3.121; H -2.288 0.668 3.307; O 1.832 -3.765 0.681; H 1.530 -3.833 1.619; H 2.191 -4.630 0.434; O -3.738 -5.528 1.658; H -4.426 -5.272 1.024; H -4.229 -5.841 2.435; O 0.917 3.988 -0.729; H 1.125 3.982 0.223; H 1.157 4.882 -1.077; O 1.588 6.450 -1.711; H 0.867 6.876 -2.200; H 2.318 6.401 -2.349"}], "notes_on_the_results": {"doubts": ["[LaBr(H₂O)₇]²⁺: Other clusters with outer waters were dropped as DFT relaxed them (in 2 attempts, a ligand came off the centre), so any that lasted may be untypical."]}, "run_times": ["a search by a learned potential (OrbMol-v2, with a cheap continuum), with single points by B3LYP-D4 in C-PCM water in PySCF, 2 runs (3 to 31 atoms): 18 to 610 s each on 8 vCPUs (AMD EPYC).", "relaxation of the likeliest forms by B3LYP-D4 in C-PCM water, in PySCF, 5 runs (25 to 31 atoms): 251 to 1,680 s each on 8 vCPUs (AMD EPYC, Intel Xeon).", "a search by a learned potential (OrbMol-v2, with a cheap continuum), with single points and forces by B3LYP-D4 in C-PCM water in PySCF, 2 runs (29 to 31 atoms): 450 to 472 s each on 8 vCPUs (AMD EPYC, Intel Xeon).", "a search by a learned potential (OrbMol-v2, with a cheap continuum and a closed-shell stand-in for the centre), with single points by B3LYP-D4 in C-PCM water in PySCF (28 atoms): 480 s on 8 vCPUs (AMD EPYC).", "a search by a learned potential (OrbMol-v2, with a cheap continuum and a closed-shell stand-in for the centre), with single points and forces by B3LYP-D4 in C-PCM water in PySCF, 2 runs (29 to 31 atoms): 455 to 610 s each on 8 vCPUs (Intel Xeon).", "relaxation of the likeliest forms by B3LYP-D4 in C-PCM water, in PySCF (3 atoms): 17 s on 4 vCPUs (AMD EPYC).", "vibrations by B3LYP-D4 in C-PCM water, in PySCF (3 atoms): 5 s on 4 vCPUs (AMD EPYC).", "def2-TZVPD single points in PySCF, in four functionals in SMD water, and in ωB97M-V also in C-PCM and a vacuum, 7 runs (1 to 28 atoms): 11 to 849 s each on 4 vCPUs (AMD EPYC, Intel Xeon).", "def2-TZVPD single points in PySCF, with no result as it ran out of memory, 2 runs: 41 to 49 s each on 4 vCPUs (AMD EPYC, Intel Xeon).", "def2-TZVPD single points in PySCF, in four functionals in SMD water, and in ωB97M-V also in C-PCM and a vacuum, 3 runs (29 to 31 atoms): 718 to 778 s each on 8 vCPUs (AMD EPYC, Intel Xeon).", "vibrations by B3LYP-D4 in C-PCM water, in PySCF, 7 runs (20 to 31 atoms): 595 to 1,637 s each on 16 vCPUs (AMD EPYC, Intel Xeon).", "a search of outer waters by a learned potential (OrbMol-v2, with a cheap continuum), 9 runs (37 to 65 atoms): 426 to 1,492 s each on 32 vCPUs (AMD EPYC, Intel Xeon).", "relaxation with outer waters by B3LYP-D4 in C-PCM water, in PySCF, 13 runs (37 to 64 atoms): 309 to 4,515 s each on 16 vCPUs (AMD EPYC, Intel Xeon).", "a search of outer waters by a learned potential (OrbMol-v2, with a cheap continuum), with a closed-shell stand-in for the centre, 6 runs (59 to 65 atoms): 1,413 to 3,139 s each on 32 vCPUs (AMD EPYC, Intel Xeon).", "def2-TZVPD single points in PySCF, in three functionals in SMD water, 6 runs (59 to 65 atoms): 777 to 1,902 s each on 32 vCPUs (AMD EPYC, Intel Xeon).", "vibrations with outer waters by B3LYP-D4 in C-PCM water, in PySCF, 12 runs (37 to 64 atoms): 790 to 5,652 s each on 32 vCPUs (AMD EPYC, Intel Xeon).", "single point by B3LYP-D4 in C-PCM water, in PySCF (1 atoms): 13 s on 4 vCPUs (AMD EPYC).", "def2-TZVPD single points in PySCF, in three functionals in SMD water, 3 runs (37 atoms): 606 to 923 s each on 8 vCPUs (AMD EPYC).", "relaxation of the likeliest forms by B3LYP-D4 in C-PCM water, in PySCF, 2 runs (29 atoms): 1,034 to 1,246 s each on 16 vCPUs (AMD EPYC, Intel Xeon).", "relaxation with outer waters by B3LYP-D4 in C-PCM water, in PySCF, 2 runs (65 atoms): 2,306 to 3,446 s each on 32 vCPUs (Intel Xeon)."]}